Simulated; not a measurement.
{"formula": "KCuZrS3", "space_group": "Cmcm", "property": "point defect", "of": {"defect": "N on S's site", "site": ["S", "8f", 0, 0.379, 0.5544]}, "method": {"name": "DD-RSH-CAM supercell at one k-point, with the atoms held where r²SCAN left them after a search in PBEsol, and corrected for its size", "program": "VASP 6.6.1, with our DFT code for the band gap and the permittivities, and pydefect 0.10.1 for the correction", "known_error": "Four deep acceptors' levels were 0.4 to 1.2 eV deeper than measured."}, "notes": ["Charges from +1 to −1 were calculated, in a supercell of 60 atoms whose images lie 9.8 Å apart. There, at one mean-value k-point, away from Γ, VASP relaxed eleven defect structures with PBEsol, and then, with r²SCAN, the best at each charge that the defect held. A relaxation stops, often at its first step in the second functional, once it is predicted to gain under 4 meV more in the first or 8 meV in the second, and that gain is counted. One that runs out of steps may have up to 50 meV left. The size correction (after Kumagai and Oba) uses a static permittivity of 7 to 56 by axis. Of two sites it is on the one that is lowest at a charge of −1, by 0.41 eV in PBEsol. Its other charges were started only there, and on another site its levels may differ.", "Only the nearest neighbours are listed, so longer bonds may be left out.", "The remaining notes are on the crystal's structure and ground state.", "r²SCAN puts Cu's and Ag's filled d levels too high, so such a compound's gap is typically 0.6 to 1.1 eV too narrow, and can close."], "caution": "Some of these results are doubtful; see the notes after them.", "structure": {"cell": {"a": 3.753, "b": 14.108, "c": 9.807}, "sites": [["K", "4c", 0, 0.2557, 0.25], ["Cu", "4c", 0, 0.5342, 0.25], ["Zr", "4a", 0, 0, 0], ["S", "4c", 0, 0.9368, 0.25], ["S", "8f", 0, 0.379, 0.5544]], "relaxed_in": "r²SCAN", "starting_structure": "a calculated one from the Materials Project"}, "values": {"host_band_gap_eV": 1.91, "stable_charges": [1, -1], "further_charges_may_be_stable": true, "transition_levels": [{"charges": "+1/-1", "above_valence_band_eV": 0.39, "below_conduction_band_eV": 1.51}]}, "ground_state": {"method": "r²SCAN", "program": "our DFT code", "energy_above_hull_meV_per_atom": 0, "magnetic_order": "none"}, "notes_on_the_results": {"notes": ["VASP then ran DD-RSH-CAM on three of the defect's structures and on the perfect cell, with the atoms held. Those are the states that were stable in r²SCAN or might become so, and the hybrid hasn't tested any other charge. The valence-band top is the perfect cell's highest level, moved by r²SCAN's step from its k-point to the true top, and the gap of 1.9 eV is DD-RSH-CAM's by our DFT code. DD-RSH-CAM's share of exact exchange falls from 100% at short range to 14% at long range, which is the inverse of the crystal's electronic permittivity, and is half way between at 0.4 Å. Where a band edge is made of d levels whose shell isn't full, DD-RSH-CAM's gap can be far too wide: by 1 to 3 eV in the monoxides from MnO to NiO (Liu et al., 2020, J. Phys.: Condens. Matter 32, 015502). In our tests it is 0.7 eV too wide in TiO₂, whose shell is empty, and in LiCoO₂, whose cobalt has no moment, it is 6.5 eV where HSE06 gives 4.2. In our tests DD-RSH-CAM gives Cu₂O its measured gap, but makes those of CuCl, CuBr and CuI 0.5 to 0.8 eV too wide.", "As the Fermi level rises through the gap, the defect's charge goes from +1 to −1. (+1/−1) lies 0.39 eV above the valence-band top and 1.51 eV below the conduction-band bottom. It takes more than one electron at once (negative U), and there the charge 0 lies 0.38 eV higher by a hydrogen-like estimate.", "Counting from the valence-band top, the study from r²SCAN's energies, in HSE06's gap of 1.5 eV, has (0/−1) shallow, about 0.012 eV from the valence-band top by a hydrogen-like model.", "At a charge of −1, it has 2 Zr at 2.02 Å and 1 Cu at 2.04 Å, where S had 1 Cu at 2.28 Å and 2 Zr at 2.59 Å, and lies 0.5 Å off the site. At a charge of +1, it has 1 S at 1.83 Å, 1 Cu at 2.07 Å and 2 Zr at 2.12 Å, where S had 1 Cu at 2.28 Å and 2 Zr at 2.59 Å, and lies 1.5 Å off the site.", "In DD-RSH-CAM some of the charge is in a band at a charge of 0, so that state is left out.", "At a charge of −1, DD-RSH-CAM leaves a force of 0.9 eV/Å, net of any in the perfect cell, on an atom, so that state might gain up to some tenths of an eV by relaxing.", "A charge of 0 came out stable in r²SCAN, and here its energy is only an estimate, so the level that skips it may be false."]}, "run_times": {"this_property": ["Our DFT code, r²SCAN DFPT permittivity and Born charges with their ground state (12 atoms, 120 k-points, 675-point k-mesh for the density and further k-points of its own for the field's response): 1.8 min on 16 vCPUs (AMD EPYC).", "Our DFT code, RPA@r²SCAN dielectric matrix at one q-point with its ground state (12 atoms, 3 k-points, 1,083 empty bands, 150 eV screening cutoff): 16 s on 16 vCPUs (AMD EPYC).", "Our DFT code, DD-RSH-CAM single point (12 atoms, 81 k-points): 98 s on 16 vCPUs (AMD EPYC).", "Our DFT code, DD-RSH-CAM's screened stand-in single point with band energies (12 atoms, 81 k-points, bands at 2 k-points): 4.3 min on 16 vCPUs (Intel Xeon).", "Our DFT code, r²SCAN single point (12 atoms, 48 k-points): 14 s on 4 vCPUs (Intel Xeon Platinum 8375C).", "Our DFT code, HSE06 single point with band energies (12 atoms, 81 k-points, bands at 2 k-points): 2.0 min on 16 vCPUs (Intel Xeon).", "Our DFT code, r²SCAN single point with band energies (12 atoms, 80 k-points, bands at 4 k-points): 18 s on 4 vCPUs (Intel Xeon).", "Our DFT code, r²SCAN DFPT Γ-point phonons, permittivity and Born charges with their ground state (12 atoms, 120 k-points, 675-point k-mesh for the density and further k-points of its own for the field's response): 2.8 min on 16 vCPUs (AMD EPYC).", "pydefect, finite-size charge corrections, 12 runs: 2 to 5 s each on 4 vCPUs, summing to 40 s.", "Its runs, timed or not, include those on the perfect crystal, and the semilocal search for the defect's structures."]}}